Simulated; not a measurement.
{"formula": "CaCoSi4O10", "space_group": "Ccce", "property": "lattice thermal conductivity", "of": {"temperature_K": 300}, "method": {"name": "the phonons' Boltzmann equation with three-phonon, four-phonon and isotope scattering but none by spins, and wave-like tunnelling between branches, on forces from r²SCAN+U", "program": "The DFT code, and phono3py 4.13, with our own scripts for the force constants, the four-phonon rates and the isotopes' scattering", "known_error": "In our test of r²SCAN near 300 K on 44 crystals that are bonded in three dimensions, it lay typically 13% above single crystals' measured values and 50% above polycrystals', and one in ten was off by a factor of 2. None of those was a metal or a magnet, or held hydrogen. Our first tests had four-phonon rates from the quartic constants alone. With this record's method, on r²SCAN's or r²SCAN+rVV10's forces from the DFT code, 68 crystals' conductivities near 300 K lay a median of 12% above their measured values, and missed them by a factor of 1.3 on average. Most of those have no molecular ion."}, "notes": ["The crystal is taken as perfectly ordered, and any mixing of its elements on one kind of site, as in a solid solution, would usually lower the conductivity, and greatly if their masses differ widely.", "The conductivity is a mean over directions, for the perfect lattice as it is at 0 K, whether or not that survives to this temperature.", "The force constants were fitted to the forces in 36 randomly displaced supercells, with Born charges found by perturbation theory with PBEsol+U, on the crystal as relaxed in that, with a U of 3.32 eV on Co.", "The forces are those of the ferromagnetic state that was calculated, at 0 K. Heat that the spins carry is left out, and so is their scattering of phonons. That scattering would lower the lattice's part, above all where the spins are disordered. In our test at 300 K, MnF₂, MnO and MnTe, and NiO and Fe₂O₃ with a U, came out at 0.7 to 1.4 times their measured conductivities, but Cr₂O₃ at 3.4 times.", "The strongest bonds set the cubic forces' share, which says little of a loosely held atom.", "The carriers' medians are weighted by the heat that each mode carries, and that of the free path needn't be the product of the other two. These medians follow whichever modes still carry the heat, so more scattering can raise them.", "The carriers' speed along a direction is only its part that way, and the figures that name no direction are of the mean.", "Branches are counted from the lowest at each wavevector.", "The phonons' mesh has 150 wavevectors, and a listed mode's share of the heat is that of all its equivalent wavevectors together. The modes nearest Γ also stand for the longer waves that the mesh misses, so their shares, and those of the lowest frequencies, depend on the mesh. The four-phonon rates are sampled at random, so the lifetime and share of a mode that is scattered mostly that way can be far off.", "Tunnelling between branches is in the conductivity, and is left out of the shares of the heat and of the medians.", "An element's sites are numbered in the order in which the structure lists them.", "The heat capacity and the diffusivity too are the vibrations' alone.", "Wavevectors q are in the reciprocal axes of the conventional cell.", "The remaining notes are on the crystal's structure and ground state.", "In our tests on oxides, the gap in r²SCAN with a U missed measured ones by 0.5 eV on average, and was about as often too wide as too narrow.", "r²SCAN+U can choose the wrong magnetic order, or give one to a crystal that really has none.", "With a U, an order of the d orbitals can distort a crystal far more than it really does."], "caution": "Some of these results are doubtful; see the notes after them.", "structure": {"origin_choice": 2, "cell": {"a": 10.416, "b": 10.444, "c": 15.131}, "sites": [["Ca", "8g", 0, 0.25, 0.0003], ["Co", "8h", 0.25, 0, 0.079], ["Si", "16i", 0.0396, 0.0371, 0.3529], ["Si", "16i", 0.2122, 0.2104, 0.8529], ["O", "8e", 0.294, 0.25, 0.25], ["O", "8f", 0, 0.0399, 0.25], ["O", "16i", 0.0744, 0.0728, 0.0818], ["O", "16i", 0.1024, 0.1024, 0.8742], ["O", "16i", 0.1475, 0.1474, 0.3725], ["O", "16i", 0.1783, 0.1762, 0.5809]], "relaxed_in": "r²SCAN+U (U = 2.3 eV on Co)", "starting_structure": "a calculated one from the Materials Project"}, "values": {"conductivity_W_per_m_K": 1.8, "conductivity_by_axis_W_per_m_K": {"a": 2.2, "b": 2.2, "c": 1.0}, "isotopically_pure_conductivity_W_per_m_K": 1.8, "conductivity_in_100_nm_grains_W_per_m_K": 1.8, "conductivity_by_axis_within_one_100_nm_grain_W_per_m_K": {"a": 2.2, "b": 2.2, "c": 0.99}, "frequency_below_which_heat_is_carried_in_100_nm_grains_cm-1": {"50%": 125, "90%": 525}, "percent_of_heat_by_the_lowest_three_branches_in_100_nm_grains": 16, "lattice_thermal_diffusivity_mm2_per_s": 0.88, "isochoric_heat_capacity_MJ_per_m3_K": 2.09, "heat_carriers": {"median_free_path_nm": 1.9, "median_speed_km_per_s": 2.2, "median_lifetime_ps": 0.86, "percent_of_heat_capacity_that_carries_half_the_heat": 6.3}, "heat_carriers_along_the_best_direction": {"median_speed_km_per_s": 1.8, "median_lifetime_ps": 0.84, "percent_of_heat_capacity_that_carries_half_the_heat": 4.0}, "heat_carriers_along_the_worst_direction": {"median_speed_km_per_s": 1.7, "median_lifetime_ps": 1.1, "percent_of_heat_capacity_that_carries_half_the_heat": 0.82}, "frequency_below_which_heat_is_carried_cm-1": {"50%": 121, "90%": 503}, "percent_of_heat_by_frequency_cm-1": {"0 to 100": 42, "100 to 200": 26, "200 to 300": 13, "300 to 400": 6, "400 to 500": 3, "500 to 600": 2, "600 to 700": 4, "over 700": 4}, "percent_of_heat_by_branch": {"1": 4, "2": 9, "3": 6, "4": 4, "5": 3, "6": 2, "7 to 192": 72}, "modes_that_carry_the_most_heat": [{"branch": 2, "at": "q = (0, 1/5, 0)", "equivalent_wavevectors": 2, "frequency_cm-1": 28, "speed_km_per_s": 4.2, "lifetime_ps": 11, "percent_of_heat": 2.3}, {"branch": 2, "at": "q = (1/5, 1/5, 0)", "equivalent_wavevectors": 4, "frequency_cm-1": 39, "speed_km_per_s": 4.1, "lifetime_ps": 6.4, "percent_of_heat": 2.2}, {"branch": 3, "at": "q = (1/5, 0, 1/3)", "equivalent_wavevectors": 4, "frequency_cm-1": 39, "speed_km_per_s": 3.7, "lifetime_ps": 5.9, "percent_of_heat": 1.8}, {"branch": 2, "at": "q = (1/5, 0, 0)", "equivalent_wavevectors": 2, "frequency_cm-1": 28, "speed_km_per_s": 4.2, "lifetime_ps": 8.8, "percent_of_heat": 1.8}, {"branch": 7, "at": "q = (0, 0, 1/3)", "equivalent_wavevectors": 2, "frequency_cm-1": 47, "speed_km_per_s": 6.0, "lifetime_ps": 3.1, "percent_of_heat": 1.7}, {"branch": 3, "at": "q = (0, 1/5, 1/3)", "equivalent_wavevectors": 4, "frequency_cm-1": 39, "speed_km_per_s": 3.6, "lifetime_ps": 5.6, "percent_of_heat": 1.6}, {"branch": 3, "at": "q = (1/5, 1/5, 1/3)", "equivalent_wavevectors": 8, "frequency_cm-1": 45, "speed_km_per_s": 3.5, "lifetime_ps": 3.1, "percent_of_heat": 1.5}, {"branch": 4, "at": "q = (1/5, 1/5, 1/3)", "equivalent_wavevectors": 8, "frequency_cm-1": 45, "speed_km_per_s": 3.2, "lifetime_ps": 2.6, "percent_of_heat": 1.1}], "heat_capacity_weighted_anharmonic_linewidth_percent_of_frequency": 3.8, "cubic_forces_at_classical_thermal_displacements_percent_of_harmonic": 14, "four_phonon_percent_of_heat_carrying_phonons_scattering": 15, "tunnelling_percent_of_conductivity": 46}, "ground_state": {"method": "r²SCAN+U", "program": "dft", "energy_above_hull_meV_per_atom": 33, "magnetic_order": "ferromagnetic", "kind_of_order_is_decided_in_this_method": false}, "notes_on_the_results": {"notes": ["Those differ slightly, which adds to the error of any difference between the runs, and can by itself fail a check.", "The isotopes' scattering is by Tamura's formula, with each atom's density of modes from our own sum over 5,208 wavevectors, in place of phono3py's widths.", "The four-phonon rates are our own sum of the golden rule. Beside the quartic constants, their amplitude has the cubic ones in second order, which cancel much of the quartic term where stiff bonds swing.", "Resonances, which the three-phonon rates already count, are subtracted from the four-phonon ones, and a rate that then falls below zero is set to zero.", "The conductivity along c may not be converged, since the mesh of phonons has no more wavevectors along c than the coarser one that checks it.", "The conductivity would be 13% higher without four-phonon scattering, and unchanged in the relaxation-time approximation.", "Our own correction for the longest sound waves, which phono3py's mesh samples poorly, gives 4% of the conductivity.", "The grains' walls are taken to scatter every phonon. The conductivity in grains includes 0.84 W/(m K) of tunnelling, which was calculated again with the walls' scattering added to the modes' widths. The values by axis within one grain include tunnelling.", "Tunnelling isn't calculated again for the mean values without four-phonon scattering and with one isotope of each element, but is held at 0.84 W/(m K).", "By the fitted force constants, the lowest optical mode at Γ is 41 cm⁻¹, moving the atoms mostly along a, with 50% of its kinetic energy on O (13% on O2), 32% on Si (19% on Si1 and 13% on Si2) and 12% on Co; and the lowest mode of the waves that double the cell, at q = (0, 0, 1/2), is 24 cm⁻¹, with 47% of its kinetic energy on O, 31% on Si (16% on Si1 and 14% on Si2) and 14% on Co. Under 40 cm⁻¹ the fit can be off by tens of cm⁻¹, and can hide a weak instability. A mode can be low because its atoms are heavy, so these shares needn't show which atom is held most loosely.", "A separate calculation of its harmonic spectrum, by frozen waves, found no imaginary mode at its own wavevectors.", "The remaining notes are on the crystal's structure and ground state.", "The crystal's structure is within 0.1 Å of space group P4/ncc.", "The crystal's relaxation began in space group P4/ncc with 64 atoms in the primitive cell, and didn't keep that symmetry.", "The magnetic order is undecided, since the lowest states are too close to rank with confidence.", "The gap depends on the order: in r²SCAN+U and on the same k-points, another state, with opposed spins and no net moment, has a gap that is 0.09 eV wider."]}, "run_times": {"this_property": ["Drawing of randomly displaced supercells: 9 s on 4 vCPUs (AMD EPYC).", "r²SCAN+U single point, 39 runs (spin-polarised): from 2.2 min (256 atoms, 1 k-point) to 30 min (320 atoms, 3 k-points) on 16 vCPUs (Intel Xeon), summing to 6.3 h.", "r²SCAN+U single point, with its SCF unconverged (192 atoms, 2 k-points, spin-polarised): 23 min on 16 vCPUs (Intel Xeon).", "r²SCAN+U single point (192 atoms, 2 k-points, spin-polarised): 32 min on 32 vCPUs (Intel Xeon).", "PBEsol+U single point, 2 runs (64 atoms, 16 k-points, spin-polarised): 19 to 21 s each on 16 vCPUs (Intel Xeon).", "PBEsol+U search for the lowest filling of the orbitals (64 atoms, 4 k-points, spin-polarised, light settings): 2.5 min on 16 vCPUs (Intel Xeon).", "PBEsol+U relaxation, 2 runs (64 atoms, spin-polarised): 51 s (16 k-points, 7 steps) and 53 s (48 k-points, 2 steps) on 16 vCPUs (Intel Xeon).", "PBEsol+U single point with band energies, 2 runs (64 atoms, 48 k-points, spin-polarised): 41 s (bands at 4 k-points) and 2.1 min (bands at 20 k-points) on 16 vCPUs (Intel Xeon).", "PBEsol+U DFPT permittivity and Born charges with their ground state (64 atoms, 16 k-points, spin-polarised): 24 min on 16 vCPUs (Intel Xeon).", "phono3py and our own script, phonon Boltzmann transport with three-phonon scattering and randomly sampled four-phonon processes, after a fit of force constants to given forces (64 atoms, 150 three-phonon q-points): 40 min on 16 vCPUs (AMD EPYC).", "Together these used 143 vCPU-hours."]}}